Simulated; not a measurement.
{"material": "amorphous SiO₂/largely crystalline HfO₂ with an oxide layer of 75% Tb and 25% P", "family": "dipole layers between amorphous silica and largely crystalline hafnia", "design": {"dopant": "Tb", "codopant": "P", "share": 25}, "added_cations_1e14_per_cm2": {"P": 1.81, "Tb": 5.44}, "method": "Learned potentials made this structure. NEP89 quenched the two films, and PET-MAD relaxed them, and then, with every mass set to 25 u, melted the middle of the stack at 5000 K, held it at 3200 K for 4.5 ps, cooled it to 1400 K in 9 ps and then to 100 K, and relaxed it. r²SCAN in our DFT code at 500 eV (PAW, Γ point, dipole correction) then relaxed it for up to 12 steps, towards 0.12 eV/Å. Atoms tagged 0 stayed where the potentials put them, and those tagged 2 moved as one body. The undoped stacks' and crystalline oxides' values were calculated beforehand in our DFT code, with the same PAW files. A threshold shift is the vacuum step of a blank, which is the same stack with a layer of HfO₂, less this stack's. The learned potential is poor for open 4f shells, so it melted Y in place of Tb, and only the DFT relaxation tells the two apart. There Tb is trivalent, with its 4f electrons held in the core, so their levels are left out of the gap. In trials with P alone, no chain of bonds joined the silica to the hafnia in 3 of 16 cells. The shift of such a cell is that of two separate faces with the oxide between them, and not of a bonded gate stack.", "check_against_measurements": "This method missed its check: for six elements, differences between mean shifts were 0.32 V off, where 0.25 was allowed and predicting no change gives 0.44. That supports a large change's direction, and not its size. The other quantities are unchecked. No measured shift was compared for P. No measured shift was compared for Tb.", "limits": "There is no silicon channel, gate metal or fixed charge, and the layer was put at the interface by hand. The potentials have no explicit long-range electrostatics. PET-MAD's energies favour large dipoles more than r²SCAN's do, so it probably exaggerates differences between layers. The slab's free faces can set its gap. The melt's height is fixed by an assumed volume for each oxide, which the added thickness mostly repeats.", "note": "This is one small glass. Its step scatters from glass to glass by 0.6 to 1.2 V, depending on the layer, so only the mean of many is a prediction. A state's shares are as our DFT code divides it among the atoms, and another division would give other shares.", "caution": "Some of these results are doubtful; see the notes after them.", "zero_of_the_shifts": "The blank only adds HfO₂ to HfO₂, which should shift nothing, yet its vacuum step lies 0.26 ± 0.05 V from that of the stack with no layer, for an unknown cause. So the zero of these shifts is unsure by about that much, and those from the blank were mostly more negative than the measured ones.", "threshold_shift_of_all_cells_V": {"mean": -0.314, "standard_error": 0.079, "cells": 126, "mean_from_the_stack_with_no_layer": -0.048}, "r2SCAN": {"vacuum_step_hafnia_less_silica_eV": -2.0, "slab_gap_eV": 3.549, "highest_filled_state_shares": {"O": 0.93, "Si": 0.0, "Hf": 0.03, "Tb": 0.04, "P": 0.0}, "lowest_empty_state_shares": {"O": 0.39, "Si": 0.0, "Hf": 0.61, "Tb": 0.0, "P": 0.0}, "threshold_shift_V": 0.323, "largest_force_left_eV_per_angstrom": 0.085, "dopants": {"P": {"effective_coordination_number": 3.95, "oxygen_bond_angstrom": 1.544, "share_of_its_oxygens_on_Si": 0.0, "share_of_its_oxygens_on_Hf": 0.5}, "Tb": {"effective_coordination_number": 5.51, "oxygen_bond_angstrom": 2.292, "share_of_its_oxygens_on_Si": 0.17, "share_of_its_oxygens_on_Hf": 0.69}}, "Si_O_Si_bridges": 46, "oxygens_on_one_Si": 4, "O_O_bonds": 0}, "structure_from_the_learned_potentials": {"cell_angstrom": [10.5, 10.5, 30.0], "elements": "O O O O Si O O Si Si Si O O Si O O O O Si Si O O O O O Si Si O Si O O O O O Si Si Si O Si Si Si Si O O O O O O Si O O O O O O O O O O Si Si Si O O Si O O Si O O O Si O O O Hf O O Hf O O O Hf O O Hf O Hf Hf O O O O Hf Hf Hf O O O Hf Hf O O O O O O O Hf Hf Hf Hf O O Hf Hf O O O O Hf O O Hf Hf O Hf O Hf O O O Hf O O O O O O Hf O O O O O O O O O O O Tb P Tb O O O Tb Tb O Tb O Tb O O O P", "tags": "0100101111100111011011101001101010000000011100100110101000010000011011102121121212222122211211122112222222111111122211111211211212121212222212111111111111111111111111", "positions_angstrom": [[6.782, 2.084, 7.661], [9.404, 8.131, 11.138], [2.41, 1.189, 8.458], [6.141, 0.869, 5.421], [1.35, 6.254, 12.108], [6.708, 7.78, 6.689], [5.183, 7.472, 12.349], [10.492, 2.089, 11.023], [10.064, 5.06, 9.91], [6.382, 8.526, 12.029], [2.698, 3.256, 12.723], [4.824, 8.987, 5.542], [7.979, 6.825, 7.108], [4.983, 2.119, 12.148], [4.784, 6.075, 10.085], [0.714, 5.869, 10.695], [10.348, 5.186, 8.343], [2.389, 0.443, 9.882], [8.382, 7.39, 10.087], [9.706, 1.882, 8.063], [1.398, 1.365, 10.752], [0.92, 7.697, 12.659], [8.645, 5.772, 10.293], [5.014, 4.557, 7.858], [5.183, 0.81, 11.221], [10.426, 5.354, 6.727], [1.465, 5.712, 6.276], [1.231, 3.494, 13.378], [2.034, 9.393, 9.549], [2.702, 5.34, 8.553], [10.163, 3.514, 10.349], [10.083, 3.88, 6.171], [0.111, 2.482, 12.629], [9.359, 0.531, 8.898], [7.016, 2.098, 6.048], [4.957, 0.007, 6.149], [5.346, 5.989, 5.599], [6.513, 0.741, 8.518], [1.21, 9.049, 8.181], [5.143, 7.518, 6.209], [9.977, 2.309, 6.517], [6.955, 7.982, 10.576], [9.495, 7.674, 14.105], [0.918, 5.097, 13.221], [9.336, 6.486, 6.232], [7.905, 10.429, 8.536], [3.748, 0.379, 10.673], [2.366, 6.455, 7.426], [0.948, 1.643, 6.182], [5.788, 10.029, 11.928], [6.11, 1.229, 9.976], [7.331, 5.355, 7.297], [10.039, 9.998, 13.026], [8.602, 1.874, 5.708], [3.858, 3.663, 10.245], [1.222, 7.476, 7.972], [6.362, 3.542, 5.648], [3.753, 7.246, 7.072], [2.174, 0.802, 6.862], [4.502, 6.193, 11.698], [5.979, 4.816, 6.578], [10.334, 9.829, 8.457], [5.356, 10.391, 7.747], [4.13, 4.898, 9.174], [1.809, 9.721, 6.834], [2.924, 6.296, 11.943], [4.094, 3.439, 11.873], [3.577, 0.885, 6.042], [9.402, 1.021, 10.456], [4.894, 4.759, 12.378], [9.923, 8.449, 12.686], [8.545, 7.534, 8.427], [7.622, 5.569, 22.752], [0.978, 6.862, 18.737], [2.37, 6.688, 23.049], [2.327, 6.776, 20.958], [0.238, 4.299, 18.948], [9.372, 1.437, 23.05], [0.923, 1.77, 18.654], [7.62, 8.095, 22.56], [4.555, 3.893, 18.707], [4.12, 4.104, 24.149], [4.112, 2.848, 22.566], [5.871, 8.061, 24.512], [2.37, 1.439, 23.05], [9.337, 7.334, 20.673], [5.872, 6.687, 23.044], [4.12, 9.354, 24.147], [2.373, 5.254, 24.579], [7.994, 2.111, 14.405], [5.798, 1.156, 16.99], [0.617, 8.095, 22.563], [7.444, 8.249, 20.293], [0.491, 3.539, 16.867], [0.687, 2.887, 20.345], [5.874, 5.253, 24.573], [0.619, 2.845, 22.568], [7.29, 7.076, 18.771], [4.183, 2.875, 20.408], [5.872, 1.437, 23.049], [9.371, 2.81, 24.521], [2.368, 8.061, 24.518], [5.871, 0.001, 24.576], [2.372, 0.003, 24.577], [4.12, 0.322, 22.757], [7.62, 2.845, 22.565], [0.006, 5.364, 16.434], [0.75, 8.046, 20.377], [7.563, 2.978, 20.417], [7.486, 2.172, 16.215], [4.075, 7.954, 20.479], [4.038, 6.553, 19.025], [8.205, 10.464, 16.061], [0.62, 9.35, 24.148], [7.621, 9.349, 24.146], [9.372, 10.5, 24.577], [2.405, 4.102, 17.29], [9.391, 2.102, 20.883], [5.872, 6.893, 20.932], [6.081, 0.531, 18.913], [9.52, 2.147, 16.726], [7.622, 0.32, 22.759], [2.378, 5.367, 18.914], [5.932, 5.48, 19.258], [9.37, 8.058, 24.515], [2.182, 0.278, 19.292], [5.794, 4.102, 20.827], [7.622, 4.103, 24.145], [5.919, 1.553, 20.784], [9.37, 5.252, 24.575], [0.338, 9.738, 19.42], [0.622, 4.102, 24.152], [2.311, 1.61, 20.931], [5.87, 2.812, 24.517], [5.456, 9.274, 19.863], [0.622, 0.318, 22.758], [0.623, 5.567, 22.759], [2.37, 2.812, 24.522], [9.373, 6.686, 23.046], [4.112, 8.097, 22.563], [7.825, 9.874, 19.219], [4.12, 5.571, 22.758], [2.562, 9.274, 20.542], [7.867, 4.676, 19.474], [7.862, 4.312, 16.694], [4.01, 1.32, 18.945], [7.562, 1.924, 18.703], [5.783, 3.664, 15.689], [2.288, 8.829, 15.353], [2.446, 4.079, 20.427], [4.096, 2.574, 16.852], [2.163, 10.092, 16.191], [9.814, 1.036, 14.491], [9.388, 7.869, 16.858], [7.386, 8.589, 13.239], [5.753, 5.626, 17.219], [7.765, 8.257, 15.312], [9.268, 6.055, 18.24], [0.996, 3.006, 14.901], [0.514, 7.347, 15.568], [6.905, 6.065, 15.104], [9.492, 0.122, 17.846], [0.623, 10.413, 16.216], [2.601, 9.713, 17.644], [2.92, 0.879, 15.842], [6.577, 4.981, 16.106]]}, "structure_after_r2SCAN": {"cell_angstrom": [10.5, 10.5, 30.0], "elements": "O O O O Si O O Si Si Si O O Si O O O O Si Si O O O O O Si Si O Si O O O O O Si Si Si O Si Si Si Si O O O O O O Si O O O O O O O O O O Si Si Si O O Si O O Si O O O Si O O O Hf O O Hf O O O Hf O O Hf O Hf Hf O O O O Hf Hf Hf O O O Hf Hf O O O O O O O Hf Hf Hf Hf O O Hf Hf O O O O Hf O O Hf Hf O Hf O Hf O O O Hf O O O O O O Hf O O O O O O O O O O O Tb P Tb O O O Tb Tb O Tb O Tb O O O P", "tags": "0100101111100111011011101001101010000000011100100110101000010000011011102121121212222122211211122112222222111111122211111211211212121212222212111111111111111111111111", "positions_angstrom": [[6.782, 2.084, 7.661], [9.539, 8.102, 11.032], [2.41, 1.189, 8.458], [6.141, 0.869, 5.421], [1.482, 6.152, 12.064], [6.708, 7.78, 6.689], [5.308, 7.385, 12.371], [10.484, 2.076, 10.981], [10.07, 5.023, 9.903], [6.445, 8.502, 12.028], [2.78, 3.232, 12.602], [4.824, 8.987, 5.542], [7.979, 6.825, 7.108], [5.049, 2.071, 12.152], [4.848, 6.059, 10.058], [0.786, 5.724, 10.7], [10.348, 5.186, 8.343], [2.395, 0.436, 9.875], [8.437, 7.377, 10.068], [9.706, 1.882, 8.063], [1.391, 1.364, 10.714], [1.086, 7.613, 12.571], [8.68, 5.766, 10.306], [5.014, 4.557, 7.858], [5.198, 0.758, 11.221], [10.426, 5.354, 6.727], [1.465, 5.712, 6.276], [1.344, 3.439, 13.298], [2.05, 9.386, 9.541], [2.702, 5.34, 8.553], [10.103, 3.47, 10.292], [10.083, 3.88, 6.171], [0.173, 2.505, 12.568], [9.359, 0.531, 8.898], [7.016, 2.098, 6.048], [4.957, 0.007, 6.149], [5.346, 5.989, 5.599], [6.513, 0.741, 8.518], [1.21, 9.049, 8.181], [5.143, 7.518, 6.209], [9.977, 2.309, 6.517], [7.033, 7.988, 10.58], [9.617, 7.629, 13.93], [1.059, 5.058, 13.252], [9.336, 6.486, 6.232], [7.905, 10.429, 8.536], [3.747, 0.398, 10.675], [2.366, 6.455, 7.426], [0.948, 1.643, 6.182], [5.75, 9.952, 11.916], [6.126, 1.194, 9.988], [7.331, 5.355, 7.297], [10.325, 9.939, 12.819], [8.602, 1.874, 5.708], [3.92, 3.633, 10.208], [1.222, 7.476, 7.972], [6.362, 3.542, 5.648], [3.753, 7.246, 7.072], [2.174, 0.802, 6.862], [4.632, 6.13, 11.678], [5.979, 4.816, 6.578], [10.334, 9.829, 8.457], [5.356, 10.391, 7.747], [4.13, 4.898, 9.174], [1.809, 9.721, 6.834], [3.05, 6.178, 11.915], [4.204, 3.401, 11.816], [3.577, 0.885, 6.042], [9.391, 0.994, 10.462], [5.043, 4.692, 12.329], [10.115, 8.398, 12.543], [8.545, 7.534, 8.427], [7.836, 5.298, 22.476], [1.222, 6.643, 18.459], [2.585, 6.417, 22.772], [2.549, 6.499, 20.68], [0.453, 4.086, 18.757], [9.587, 1.165, 22.773], [1.14, 1.526, 18.405], [7.834, 7.824, 22.283], [4.793, 3.633, 18.431], [4.335, 3.833, 23.872], [4.326, 2.577, 22.289], [6.085, 7.79, 24.235], [2.584, 1.168, 22.774], [9.552, 7.078, 20.369], [6.087, 6.416, 22.767], [4.334, 9.082, 23.87], [2.588, 4.983, 24.302], [8.234, 1.907, 14.207], [5.985, 0.889, 16.746], [0.832, 7.823, 22.286], [7.646, 7.995, 20.02], [0.676, 3.338, 16.706], [0.911, 2.63, 20.091], [6.088, 4.982, 24.296], [0.833, 2.574, 22.291], [7.479, 6.851, 18.49], [4.399, 2.622, 20.129], [6.086, 1.166, 22.772], [9.586, 2.538, 24.244], [2.582, 7.79, 24.242], [6.085, -0.27, 24.299], [2.586, -0.268, 24.3], [4.334, 0.051, 22.48], [7.834, 2.574, 22.288], [0.199, 5.147, 16.223], [0.978, 7.794, 20.096], [7.776, 2.72, 20.146], [7.688, 1.923, 16.0], [4.299, 7.691, 20.2], [4.268, 6.299, 18.754], [8.39, 10.276, 15.891], [0.835, 9.079, 23.871], [7.836, 9.078, 23.869], [9.586, 10.228, 24.3], [2.604, 3.858, 17.087], [9.606, 1.835, 20.607], [6.087, 6.628, 20.664], [6.283, 0.272, 18.654], [9.734, 1.928, 16.525], [7.836, 0.049, 22.482], [2.599, 5.137, 18.677], [6.151, 5.218, 18.981], [9.584, 7.787, 24.238], [2.408, 0.022, 19.029], [6.001, 3.844, 20.562], [7.837, 3.832, 23.868], [6.135, 1.288, 20.521], [9.584, 4.981, 24.298], [0.578, 9.494, 19.185], [0.836, 3.83, 23.875], [2.524, 1.338, 20.67], [6.084, 2.541, 24.24], [5.667, 9.008, 19.579], [0.836, 0.047, 22.481], [0.837, 5.296, 22.482], [2.584, 2.541, 24.245], [9.587, 6.415, 22.769], [4.327, 7.826, 22.286], [8.038, 9.64, 19.0], [4.334, 5.3, 22.481], [2.795, 9.007, 20.265], [8.084, 4.43, 19.242], [8.085, 4.078, 16.5], [4.22, 1.083, 18.683], [7.759, 1.676, 18.434], [6.027, 3.417, 15.455], [2.538, 8.547, 15.121], [2.679, 3.81, 20.161], [4.294, 2.321, 16.565], [2.4, 9.822, 15.932], [10.098, 0.905, 14.34], [9.609, 7.689, 16.677], [7.469, 8.631, 13.207], [5.973, 5.397, 16.947], [7.903, 8.089, 15.216], [9.488, 5.848, 18.025], [1.228, 2.816, 14.778], [0.706, 7.142, 15.318], [7.18, 5.807, 14.861], [9.71, -0.099, 17.644], [0.858, 10.125, 15.988], [2.87, 9.479, 17.385], [3.136, 0.603, 15.539], [6.822, 4.739, 15.861]]}, "notes_on_the_results": {"known_limit": "Where our DFT code holds a lanthanide's 4f shell in the core, it uses pslibrary's PAW files with an added f projector. That projector was set by agreement with VASP, so a repeat in VASP isn't wholly independent. "}, "run_times": ["melt and quench of 2 cells with the learned potential PET-MAD, 64 runs (166 atoms): 2,420 to 5,360 s each on 4 vCPUs (AMD EPYC, Intel Xeon).", "r²SCAN relaxation in our DFT code, 128 runs (166 atoms): 146 to 1,028 s each on 16 vCPUs (AMD EPYC, Intel Xeon).", "HSE06 single point in our DFT code, 4 runs (166 atoms): 544 to 955 s each on 16 vCPUs (AMD EPYC, Intel Xeon)."]}